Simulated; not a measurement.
{"material": "amorphous SiO₂/largely crystalline HfO₂ with an oxide layer of Te, at 10.9×10¹⁴ cations/cm²", "family": "thinner and thicker dipole layers between amorphous silica and largely crystalline hafnia", "design": {"dopant": "Te", "codopant": null, "share": 50, "cations": 12}, "added_cations_1e14_per_cm2": {"Te": 10.88}, "method": "Learned potentials made this structure. NEP89 quenched the two films, and PET-MAD relaxed them, and then, with every mass set to 25 u, melted the middle of the stack at 5000 K, held it at 3200 K for 4.5 ps, cooled it to 1400 K in 9 ps and then to 100 K, and relaxed it. r²SCAN at 500 eV (PAW, Γ point, dipole correction) then relaxed it for up to 12 steps, towards 0.12 eV/Å. Atoms tagged 0 stayed where the potentials put them, and those tagged 2 moved as one body. The undoped stacks' and crystalline oxides' values were calculated beforehand in the DFT code, with the same PAW files. A threshold shift is the vacuum step of a blank, which is the same stack with a layer of HfO₂, less this stack's. The blank's layer has as many cations as this one. What HSE06 adds to the blank is taken from a blank with eight. No cell was tested for whether bonds still join the silica to the hafnia.", "check_against_measurements": "At this dose the method failed its check. With La, Al and Y, mean shifts from the blank were 0.37 V off, where predicting no shift gives 0.29, though the three came out in the measured order. From the stack with no layer, which wasn't the check's zero, they were 0.20 V off. The measured values were interpolated or scaled from other doses, and the other elements and quantities are unchecked at this one. No measured shift was compared for Te.", "limits": "There is no silicon channel, gate metal or fixed charge, and the layer was put at the interface by hand. The potentials have no explicit long-range electrostatics. PET-MAD's energies favour large dipoles more than r²SCAN's do, so it probably exaggerates differences between layers. The slab's free faces can set its gap. The melt's height is fixed by an assumed volume for each oxide, which the added thickness mostly repeats.", "note": "This is one small glass. Its step scatters from glass to glass by 0.6 to 1.2 V, depending on the layer, so only the mean of many is a prediction. A state's shares are as the DFT code divides it among the atoms, and another division would give other shares.", "zero_of_the_shifts": "The blank only adds HfO₂ to HfO₂, which should shift nothing, yet its vacuum step lies 0.41 ± 0.05 V from that of the stack with no layer, for an unknown cause. So the zero of these shifts is unsure by about that much, and those from the blank were mostly more negative than the measured ones.", "threshold_shift_of_all_cells_V": {"mean": -0.941, "standard_error": 0.08, "cells": 128, "mean_from_the_stack_with_no_layer": -0.531}, "r2SCAN": {"vacuum_step_hafnia_less_silica_eV": -0.662, "slab_gap_eV": 3.375, "highest_filled_state_shares": {"O": 0.94, "Si": 0.0, "Hf": 0.05, "Te": 0.01}, "lowest_empty_state_shares": {"O": 0.46, "Si": 0.02, "Hf": 0.03, "Te": 0.49}, "threshold_shift_V": -1.221, "largest_force_left_eV_per_angstrom": 0.102, "dopants": {"Te": {"effective_coordination_number": 3.25, "oxygen_bond_angstrom": 1.922, "share_of_its_oxygens_on_Si": 0.22, "share_of_its_oxygens_on_Hf": 0.64}}, "Si_O_Si_bridges": 42, "oxygens_on_one_Si": 12, "O_O_bonds": 0}, "structure_from_the_learned_potentials": {"cell_angstrom": [10.5, 10.5, 32.0], "elements": "O O O Si O O O Si Si Si O O O O Si O O O O O O O O O O Si Si O O O Si Si O Si O O Si O O O Si Si Si O Si O O Si O O O O O O O O Si O Si O O Si Si O Si O Si Si O Si O O O Hf O O Hf O O Hf O O O Hf O O Hf Hf Hf O O Hf Hf O O O Hf Hf O O O O O O O Hf O Hf Hf Hf O O O O O O O Hf O O Hf O O Hf O Hf O O O Hf Hf O Hf O O O O O O O O Hf Hf O O Te O O Te O O Te O O O O Te O Te Te Te Te O O O O Te O O O O O Te O Te Te O O O O", "tags": "100111011010110110000010100110101110001000001010011100100010110000110111221221111112122221112211212222122111121212221111221121111111212112222121111111111111111111111111111111111111", "positions_angstrom": [[6.949, 1.153, 12.031], [8.244, 7.063, 5.23], [1.873, 1.411, 7.049], [4.01, 4.567, 13.81], [1.644, 6.262, 16.148], [2.513, 6.378, 10.205], [1.326, 9.439, 7.318], [6.365, 6.548, 10.446], [9.975, 2.675, 9.708], [7.905, 9.722, 8.525], [7.419, 3.707, 11.848], [9.821, 8.393, 6.508], [7.534, 6.937, 11.485], [7.058, 4.261, 14.528], [4.308, 3.884, 6.438], [5.108, 10.057, 11.302], [5.473, 3.094, 10.28], [9.495, 9.501, 8.855], [7.973, 9.884, 5.314], [5.726, 4.216, 5.715], [7.394, 2.097, 5.582], [3.8, 10.243, 7.543], [1.84, 1.935, 19.502], [7.485, 3.846, 7.631], [7.212, 5.9, 9.212], [7.238, 3.66, 6.018], [0.405, 1.994, 6.798], [0.91, 2.371, 10.405], [5.478, 5.441, 11.215], [1.698, 5.361, 7.785], [7.978, 7.705, 12.814], [2.68, 9.256, 8.166], [3.017, 3.943, 10.436], [4.181, 8.824, 10.781], [8.939, 1.907, 10.674], [7.784, 0.582, 7.644], [1.443, 4.853, 6.254], [3.001, 4.612, 5.744], [4.902, 3.544, 12.879], [8.394, 4.509, 5.24], [8.338, 4.94, 8.489], [3.43, 1.327, 7.438], [1.965, 6.646, 8.724], [0.536, 7.417, 8.781], [6.712, 10.18, 11.456], [4.382, 4.26, 8.042], [9.386, 4.204, 9.502], [0.031, 8.687, 7.91], [7.431, 8.528, 7.486], [2.987, 9.443, 9.797], [8.48, 5.005, 16.538], [3.168, 3.696, 14.848], [0.649, 3.451, 6.161], [0.347, 5.81, 5.451], [7.226, 9.841, 9.954], [4.195, 2.248, 6.351], [9.213, 5.822, 5.766], [9.158, 5.789, 7.393], [5.853, 3.918, 11.624], [9.852, 1.128, 5.918], [5.267, 7.736, 10.152], [7.431, 1.097, 17.348], [8.248, 0.815, 6.09], [3.086, 7.684, 8.105], [8.273, 8.459, 6.071], [10.147, 2.132, 8.194], [2.362, 5.184, 11.278], [4.166, 3.382, 9.4], [3.798, 1.894, 8.91], [8.144, 2.26, 12.054], [3.352, 0.602, 13.513], [7.368, 7.153, 14.222], [9.141, 1.009, 24.495], [5.218, 9.845, 25.195], [4.54, 6.149, 22.505], [3.944, 2.703, 26.393], [5.417, 6.166, 24.883], [9.961, 7.638, 20.732], [9.456, 7.925, 23.968], [0.887, 8.424, 19.304], [0.472, 10.275, 19.87], [2.109, 4.563, 21.219], [9.911, 1.975, 20.715], [2.837, 7.728, 26.139], [7.144, 4.32, 19.03], [1.049, 4.379, 24.7], [5.311, 2.632, 24.853], [7.771, 0.966, 26.031], [0.379, 6.375, 24.683], [9.631, 7.616, 12.887], [4.318, 9.321, 15.109], [1.04, 0.927, 21.662], [2.597, 4.382, 26.002], [3.398, 9.683, 26.588], [8.932, 3.763, 24.192], [7.184, 6.873, 23.83], [10.478, 2.577, 24.96], [4.489, 0.83, 22.177], [6.016, 8.114, 25.684], [6.866, 5.953, 26.38], [3.803, 4.286, 24.357], [6.331, 4.351, 24.476], [9.606, 10.324, 22.353], [8.731, 9.487, 25.993], [1.142, 8.323, 25.23], [10.351, 1.62, 18.805], [9.92, 5.669, 22.763], [6.391, 2.841, 20.268], [3.576, 3.925, 22.334], [7.992, 7.587, 25.554], [4.531, 1.823, 20.154], [9.14, 2.636, 26.512], [9.759, 3.41, 18.202], [1.466, 2.712, 26.565], [1.567, 6.137, 26.444], [1.121, 0.72, 25.024], [2.702, 8.842, 18.352], [8.486, 7.133, 22.23], [7.139, 6.069, 21.174], [1.487, 2.433, 13.059], [10.228, 9.816, 24.431], [3.87, 7.756, 24.481], [3.07, 10.372, 20.816], [9.436, 3.619, 22.128], [6.154, 0.023, 26.77], [1.975, 2.056, 15.012], [4.94, 4.369, 20.67], [0.34, 2.374, 22.932], [3.654, 6.027, 18.164], [2.84, 8.351, 22.626], [0.864, 6.064, 21.226], [0.108, 8.662, 17.381], [7.903, 4.279, 25.878], [8.878, 0.38, 17.826], [6.434, 0.904, 24.466], [1.694, 6.728, 23.092], [3.052, 5.354, 12.722], [6.664, 2.718, 26.361], [9.296, 6.012, 25.89], [3.82, 0.906, 24.517], [4.022, 5.994, 26.402], [8.957, 3.397, 15.12], [2.696, 1.102, 26.163], [5.165, 2.656, 22.719], [3.654, 1.344, 16.182], [6.642, 5.799, 15.419], [4.853, 5.75, 14.55], [0.879, 0.851, 17.182], [10.267, 10.114, 16.246], [7.44, 9.219, 12.569], [1.466, 9.766, 22.862], [5.324, 6.25, 20.764], [0.972, 6.281, 18.927], [4.593, 9.488, 22.908], [6.226, 0.135, 16.749], [2.76, 2.018, 22.236], [3.306, 0.771, 19.126], [8.927, 2.268, 13.434], [2.155, 1.454, 11.628], [1.949, 5.238, 17.619], [5.054, 0.559, 15.183], [8.825, 5.038, 18.569], [7.432, 8.796, 21.761], [5.479, 8.13, 18.476], [9.806, 4.783, 20.476], [6.963, 1.685, 18.757], [8.174, 10.348, 21.053], [3.466, 8.337, 12.15], [9.553, 5.029, 13.884], [7.644, 3.176, 21.67], [7.877, 2.082, 16.173], [1.357, 10.248, 12.121], [4.049, 7.852, 17.39], [0.755, 5.265, 11.701], [2.499, 9.363, 13.578], [0.358, 6.175, 13.394], [6.526, 0.789, 21.375], [0.363, 2.979, 15.572], [2.204, 7.696, 20.8], [1.264, 10.474, 14.921]]}, "structure_after_r2SCAN": {"cell_angstrom": [10.5, 10.5, 32.0], "elements": "O O O Si O O O Si Si Si O O O O Si O O O O O O O O O O Si Si O O O Si Si O Si O O Si O O O Si Si Si O Si O O Si O O O O O O O O Si O Si O O Si Si O Si O Si Si O Si O O O Hf O O Hf O O Hf O O O Hf O O Hf Hf Hf O O Hf Hf O O O Hf Hf O O O O O O O Hf O Hf Hf Hf O O O O O O O Hf O O Hf O O Hf O Hf O O O Hf Hf O Hf O O O O O O O O Hf Hf O O Te O O Te O O Te O O O O Te O Te Te Te Te O O O O Te O O O O O Te O Te Te O O O O", "tags": "100111011010110110000010100110101110001000001010011100100010110000110111221221111112122221112211212222122111121212221111221121111111212112222121111111111111111111111111111111111111", "positions_angstrom": [[6.874, 1.208, 11.972], [8.244, 7.063, 5.23], [1.873, 1.411, 7.049], [3.938, 4.572, 13.796], [1.298, 6.231, 15.976], [2.516, 6.38, 10.198], [1.326, 9.439, 7.318], [6.364, 6.578, 10.419], [9.951, 2.676, 9.698], [7.905, 9.722, 8.525], [7.401, 3.742, 11.807], [9.821, 8.393, 6.508], [7.554, 7.062, 11.386], [6.987, 4.403, 14.38], [4.308, 3.884, 6.438], [5.096, 10.03, 11.323], [5.442, 3.168, 10.288], [9.495, 9.501, 8.855], [7.973, 9.884, 5.314], [5.726, 4.216, 5.715], [7.394, 2.097, 5.582], [3.8, 10.243, 7.543], [1.513, 2.029, 19.35], [7.485, 3.846, 7.631], [7.197, 5.886, 9.2], [7.238, 3.66, 6.018], [0.405, 1.994, 6.798], [0.878, 2.365, 10.386], [5.504, 5.514, 11.275], [1.698, 5.361, 7.785], [7.979, 7.776, 12.753], [2.68, 9.256, 8.166], [2.96, 3.943, 10.401], [4.174, 8.815, 10.758], [8.9, 1.912, 10.648], [7.784, 0.582, 7.644], [1.443, 4.853, 6.254], [3.001, 4.612, 5.744], [4.855, 3.563, 12.871], [8.394, 4.509, 5.24], [8.338, 4.94, 8.489], [3.43, 1.327, 7.438], [1.965, 6.646, 8.724], [0.536, 7.417, 8.781], [6.694, 10.215, 11.433], [4.382, 4.26, 8.042], [9.385, 4.211, 9.497], [0.031, 8.687, 7.91], [7.431, 8.528, 7.486], [2.985, 9.452, 9.789], [8.338, 5.147, 16.372], [3.056, 3.694, 14.803], [0.649, 3.451, 6.161], [0.347, 5.81, 5.451], [7.196, 9.859, 9.934], [4.195, 2.248, 6.351], [9.213, 5.822, 5.766], [9.158, 5.789, 7.393], [5.83, 3.972, 11.64], [9.852, 1.128, 5.918], [5.241, 7.738, 10.097], [7.205, 1.169, 17.18], [8.248, 0.815, 6.09], [3.086, 7.684, 8.105], [8.273, 8.459, 6.071], [10.147, 2.132, 8.194], [2.305, 5.177, 11.251], [4.137, 3.39, 9.398], [3.798, 1.894, 8.91], [8.091, 2.284, 12.011], [3.236, 0.627, 13.406], [7.295, 7.22, 14.113], [8.699, 1.083, 24.306], [4.775, 9.92, 25.007], [4.155, 6.182, 22.345], [3.502, 2.777, 26.204], [4.974, 6.24, 24.694], [9.586, 7.71, 20.534], [9.021, 8.004, 23.774], [0.521, 8.509, 19.131], [0.154, 10.361, 19.69], [1.714, 4.642, 21.031], [9.509, 2.043, 20.499], [2.395, 7.802, 25.95], [6.863, 4.347, 18.781], [0.607, 4.453, 24.511], [4.868, 2.707, 24.664], [7.329, 1.04, 25.842], [-0.063, 6.449, 24.494], [9.619, 7.646, 12.874], [4.249, 9.346, 14.84], [0.653, 1.01, 21.493], [2.155, 4.456, 25.813], [2.956, 9.757, 26.399], [8.495, 3.835, 23.992], [6.761, 6.934, 23.632], [10.036, 2.651, 24.771], [4.127, 0.905, 21.993], [5.574, 8.188, 25.496], [6.423, 6.028, 26.191], [3.361, 4.36, 24.168], [5.889, 4.426, 24.287], [9.171, 10.413, 22.148], [8.289, 9.561, 25.804], [0.7, 8.398, 25.041], [10.056, 1.761, 18.623], [9.5, 5.742, 22.572], [6.018, 2.929, 20.025], [3.184, 3.999, 22.142], [7.55, 7.662, 25.365], [4.167, 1.905, 19.947], [8.698, 2.71, 26.324], [9.531, 3.585, 18.012], [1.024, 2.786, 26.376], [1.125, 6.211, 26.255], [0.679, 0.794, 24.836], [2.381, 8.867, 18.212], [8.063, 7.21, 22.047], [6.731, 6.162, 20.938], [1.406, 2.439, 12.981], [9.786, 9.89, 24.242], [3.428, 7.83, 24.292], [2.731, 10.436, 20.628], [9.012, 3.687, 21.959], [5.712, 0.097, 26.582], [1.855, 2.073, 14.927], [4.555, 4.471, 20.434], [-0.071, 2.447, 22.74], [3.281, 6.08, 17.99], [2.426, 8.44, 22.453], [0.482, 6.147, 21.07], [-0.173, 8.723, 17.173], [7.461, 4.354, 25.689], [8.656, 0.494, 17.654], [5.992, 0.979, 24.277], [1.274, 6.819, 22.916], [2.991, 5.342, 12.691], [6.222, 2.792, 26.172], [8.853, 6.086, 25.701], [3.378, 0.981, 24.328], [3.58, 6.068, 26.213], [8.83, 3.479, 15.044], [2.254, 1.176, 25.975], [4.765, 2.741, 22.527], [3.56, 1.301, 16.032], [6.58, 5.9, 15.343], [4.736, 5.755, 14.558], [0.689, 0.889, 17.084], [10.105, 10.211, 16.07], [7.478, 9.309, 12.546], [1.051, 9.847, 22.67], [4.911, 6.342, 20.606], [0.611, 6.321, 18.734], [4.191, 9.563, 22.728], [6.112, 0.121, 16.516], [2.38, 2.088, 22.033], [2.943, 0.842, 18.958], [8.848, 2.282, 13.405], [2.119, 1.439, 11.584], [1.603, 5.257, 17.476], [4.96, 0.598, 14.989], [8.523, 5.161, 18.453], [7.028, 8.871, 21.582], [5.12, 8.131, 18.319], [9.398, 4.862, 20.306], [6.624, 1.704, 18.569], [7.773, 10.399, 20.838], [3.428, 8.319, 12.11], [9.536, 5.053, 13.81], [7.234, 3.282, 21.444], [7.627, 2.23, 16.061], [1.317, 10.244, 12.03], [3.699, 7.888, 17.234], [0.704, 5.289, 11.653], [2.461, 9.347, 13.501], [0.337, 6.2, 13.358], [6.165, 0.877, 21.191], [0.235, 2.986, 15.498], [1.816, 7.761, 20.631], [1.154, 10.472, 14.84]]}, "run_times": ["melt and quench of 2 cells with the learned potential PET-MAD, 64 runs (180 atoms): 2,871 to 10,060 s each on 4 vCPUs (AMD EPYC, Intel Xeon).", "r²SCAN relaxation, 128 runs (180 atoms): 181 to 1,734 s each on 16 vCPUs (AMD EPYC, Intel Xeon).", "HSE06 single point, 4 runs (180 atoms): 1,315 to 2,470 s each on 16 vCPUs (Intel Xeon)."]}